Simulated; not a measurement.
{"formula": "KOs2O6", "space_group": "Fd-3m", "property": "magnetic order and moments", "units": {"net spin moment": "μB per formula unit", "spin moment of Os": "μB"}, "notes": ["An atom's calculated moment is the spin within a sphere whose radius is about 0.4 of its shortest bond. That isn't what is measured: in an ionic crystal it leaves out part of the ion's spin, a tenth in one test. So no difference from a measured moment is worked out.", "The measured volume is a single paper's, mostly at room temperature, and other papers' can differ from it by 1 or 2%.", "A hybrid's magnetic order is among a few collinear orders from r²SCAN's search.", "A ground state's net spin moment is of the spins alone.", "A ground state's spin moment of Os is of the spin within an atomic sphere.", "A ground state's magnetic order is among collinear orders.", "The starting structure is a measured one from the Crystallography Open Database, with 18 atoms in the primitive cell.", "Each ground state has the lowest of a few collinear magnetic orders, which needn't be the real crystal's.", "A method without structure_from relaxed the crystal itself. Its time sums all of its runs on this crystal, with any search of magnetic orders. A method with structure_from starts from that ground state, whose runs its time leaves out, and so does one with relaxed_again_from, which then relaxes the crystal by its own method. Runs on elements and free atoms, which many crystals share, are mostly left out too. Machines differ, so like runs' times can differ severalfold. K-points are counted before symmetry."], "notes_on_several_methods": [{"methods": ["LAK", "r²SCAN", "r²SCAN+D3", "r²SCAN+D4", "r²SCAN+rVV10", "SCAN"], "note": "The ground state's runs didn't search the filling of the open d or f shell, so a state of lower energy, perhaps with a gap, may have been missed."}], "calculated": {"the local density approximation": [{"method": "LDA", "program": "our DFT code", "values": {"magnetic order": "none", "net spin moment": 0.0, "spin moment of Os": 0.0}, "volume_above_measured_percent": -2.2, "vCPU_hours": 0.2, "longest_run": "Our DFT code, LDA single point (36 atoms, 32 k-points, spin-polarised, light settings): 20 s on 4 vCPUs (AMD EPYC)"}], "GGAs": [{"method": "AM05", "program": "VASP 6.6.1", "values": {"magnetic order": "none", "net spin moment": 0.0, "spin moment of Os": 0.0}, "volume_above_measured_percent": 0.6}, {"method": "BLYP", "program": "our DFT code", "values": {"magnetic order": "none", "net spin moment": 0.0, "spin moment of Os": 0.0}, "volume_above_measured_percent": 6.0, "vCPU_hours": 0.14, "longest_run": "Our DFT code, BLYP single point (36 atoms, 32 k-points, spin-polarised, light settings): 24 s on 4 vCPUs (AMD EPYC)"}, {"method": "PBE", "program": "our DFT code", "values": {"magnetic order": "none", "net spin moment": 0.0, "spin moment of Os": 0.0}, "volume_above_measured_percent": 3.0, "vCPU_hours": 0.15, "longest_run": "Our DFT code, PBE single point (36 atoms, 32 k-points, spin-polarised, light settings): 29 s on 4 vCPUs (AMD EPYC)"}, {"method": "PBEsol", "program": "our DFT code", "values": {"magnetic order": "none", "net spin moment": 0.0, "spin moment of Os": 0.0}, "volume_above_measured_percent": 0.2, "vCPU_hours": 0.21, "longest_run": "Our DFT code, PBEsol single point (36 atoms, 32 k-points, spin-polarised, light settings): 28 s on 4 vCPUs (AMD EPYC)"}, {"method": "revPBE", "program": "our DFT code", "values": {"magnetic order": "none", "net spin moment": 0.0, "spin moment of Os": 0.0}, "volume_above_measured_percent": 4.6, "vCPU_hours": 0.14, "longest_run": "Our DFT code, revPBE single point (36 atoms, 32 k-points, spin-polarised, light settings): 24 s on 4 vCPUs (AMD EPYC)"}, {"method": "RPBE", "program": "our DFT code", "values": {"magnetic order": "none", "net spin moment": 0.0, "spin moment of Os": 0.0}, "volume_above_measured_percent": 5.1, "vCPU_hours": 0.14, "longest_run": "Our DFT code, RPBE single point (36 atoms, 32 k-points, spin-polarised, light settings): 24 s on 4 vCPUs (AMD EPYC)"}], "GGAs with dispersion forces": [{"method": "BEEF-vdW", "program": "VASP 6.6.1", "values": {"magnetic order": "none", "net spin moment": 0.0, "spin moment of Os": 0.0}, "volume_above_measured_percent": 3.8}, {"method": "optB86b-vdW", "program": "VASP 6.6.1", "values": {"magnetic order": "none", "net spin moment": 0.0, "spin moment of Os": 0.0}, "volume_above_measured_percent": 1.4}, {"method": "optB88-vdW", "program": "VASP 6.6.1", "values": {"magnetic order": "none", "net spin moment": 0.0, "spin moment of Os": 0.0}, "volume_above_measured_percent": 2.3}, {"method": "PBE+D3", "program": "our DFT code", "values": {"magnetic order": "none", "net spin moment": 0.0, "spin moment of Os": 0.0}, "volume_above_measured_percent": 1.7, "vCPU_hours": 0.23, "longest_run": "Our DFT code, PBE+D3 single point (36 atoms, 32 k-points, spin-polarised, light settings): 28 s on 4 vCPUs (AMD EPYC)"}, {"method": "rev-vdW-DF2", "program": "VASP 6.6.1", "values": {"magnetic order": "none", "net spin moment": 0.0, "spin moment of Os": 0.0}, "volume_above_measured_percent": 1.6}, {"method": "revPBE+D3", "program": "our DFT code", "values": {"magnetic order": "none", "net spin moment": 0.0, "spin moment of Os": 0.0}, "volume_above_measured_percent": 2.1, "vCPU_hours": 0.14, "longest_run": "Our DFT code, revPBE+D3 single point (36 atoms, 32 k-points, spin-polarised, light settings): 23 s on 4 vCPUs (AMD EPYC)"}, {"method": "rVV10", "program": "VASP 6.6.1", "values": {"magnetic order": "none", "net spin moment": 0.0, "spin moment of Os": 0.0}, "volume_above_measured_percent": 4.3}, {"method": "vdW-DF-cx", "program": "VASP 6.6.1", "values": {"magnetic order": "none", "net spin moment": 0.0, "spin moment of Os": 0.0}, "volume_above_measured_percent": 1.0}, {"method": "vdW-DF2", "program": "VASP 6.6.1", "values": {"magnetic order": "none", "net spin moment": 0.0, "spin moment of Os": 0.0}, "volume_above_measured_percent": 7.7}, {"method": "vdW-DF3-opt2", "program": "VASP 6.6.1", "values": {"magnetic order": "none", "net spin moment": 0.0, "spin moment of Os": 0.0}, "volume_above_measured_percent": 1.3}], "meta-GGAs": [{"method": "LAK", "program": "VASP 6.6.1", "qualified_as": {"magnetic order": "undecided", "net spin moment": "in its own antiferromagnetic order"}, "caution": "Some of these results are doubtful; see the notes after them.", "values": {"magnetic order": "antiferromagnetic", "net spin moment": 0.0, "spin moment of Os": 1.06}, "volume_above_measured_percent": 2.2, "notes_on_the_results": {"notes": ["This order drops a symmetry axis through the Os ions, whose partly filled d level can then take a filling of its orbitals that parallel spins may have missed. So its difference from parallel spins may not be a coupling of the spins and isn't counted as one, and the order is in doubt."]}}, {"method": "MS2", "program": "VASP 6.6.1", "values": {"magnetic order": "none", "net spin moment": 0.0, "spin moment of Os": 0.0}, "volume_above_measured_percent": 0.2}, {"method": "revTPSS", "program": "VASP 6.6.1", "values": {"magnetic order": "none", "net spin moment": 0.0, "spin moment of Os": 0.0}, "volume_above_measured_percent": 2.2}, {"method": "r²SCAN", "program": "our DFT code", "qualified_as": {"net spin moment": "in its own antiferromagnetic order"}, "values": {"magnetic order": "antiferromagnetic", "net spin moment": 0.0, "spin moment of Os": 0.66}, "volume_above_measured_percent": 0.1, "vCPU_hours": 4.8, "longest_run": "Our DFT code, r²SCAN single point (36 atoms, 32 k-points, spin-polarised, light settings): 3.7 min on 16 vCPUs (Intel Xeon)"}, {"method": "r²SCAN", "program": "VASP 6.6.1", "qualified_as": {"net spin moment": "in its own antiferromagnetic order"}, "caution": "Some of these results are doubtful; see the notes after them.", "values": {"magnetic order": "antiferromagnetic", "net spin moment": 0.0, "spin moment of Os": 0.7}, "volume_above_measured_percent": 0.3, "notes_on_the_results": {"notes": ["The order that is lowest in the list has no final run to set against this one, so the pattern of the opposed spins is in doubt."]}}, {"method": "r²SCAN+D3", "program": "our DFT code", "qualified_as": {"net spin moment": "in its own antiferromagnetic order"}, "values": {"magnetic order": "antiferromagnetic", "net spin moment": 0.0, "spin moment of Os": 0.65}, "volume_above_measured_percent": -0.6, "vCPU_hours": 4.0, "longest_run": "Our DFT code, r²SCAN+D3 single point (36 atoms, 32 k-points, spin-polarised, light settings): 2.4 min on 16 vCPUs (AMD EPYC)"}, {"method": "r²SCAN+D4", "program": "our DFT code", "qualified_as": {"net spin moment": "in its own antiferromagnetic order"}, "values": {"magnetic order": "antiferromagnetic", "net spin moment": 0.0, "spin moment of Os": 0.65}, "volume_above_measured_percent": -0.4, "vCPU_hours": 4.4, "longest_run": "Our DFT code, r²SCAN+D4 relaxation (36 atoms, 72 k-points, spin-polarised, 7 steps): 2.6 min on 16 vCPUs (Intel Xeon)"}, {"method": "r²SCAN+rVV10", "program": "our DFT code", "qualified_as": {"net spin moment": "in its own antiferromagnetic order"}, "values": {"magnetic order": "antiferromagnetic", "net spin moment": 0.0, "spin moment of Os": 0.65}, "volume_above_measured_percent": -0.8, "vCPU_hours": 3.9, "longest_run": "Our DFT code, r²SCAN+rVV10 single point (36 atoms, 32 k-points, spin-polarised, light settings): 4.0 min on 16 vCPUs (Intel Xeon)", "notes_on_the_results": {"notes": ["Its relaxed structure has space group I4_122."]}}, {"method": "SCAN", "program": "VASP 6.6.1", "qualified_as": {"net spin moment": "in its own antiferromagnetic order"}, "values": {"magnetic order": "antiferromagnetic", "net spin moment": 0.0, "spin moment of Os": 0.6}, "volume_above_measured_percent": -0.9}], "hybrid functionals": [{"method": "B3LYP", "program": "our DFT code", "qualified_as": {"magnetic order": "undecided", "net spin moment": "in its own antiferromagnetic order"}, "values": {"magnetic order": "antiferromagnetic", "net spin moment": 0.0, "spin moment of Os": 0.89}, "volume_above_measured_percent": 2.2, "vCPU_hours": 59, "longest_run": "Our DFT code, B3LYP relaxation (36 atoms, 16 k-points, spin-polarised, 5 steps): 28 min on 32 vCPUs (AMD EPYC)"}, {"method": "HSE06", "program": "our DFT code", "qualified_as": {"magnetic order": "undecided"}, "values": {"magnetic order": "ferrimagnetic", "net spin moment": 0.31, "spin moment of Os": 1.06}, "volume_above_measured_percent": -0.3, "vCPU_hours": 113, "longest_run": "Our DFT code, HSE06 single point (36 atoms, 16 k-points, spin-polarised): 61 min on 32 vCPUs (AMD EPYC)", "notes_on_the_results": {"notes": ["Its ground state is ferrimagnetic by opposed spins, unequal in size or number, on sites that are all alike in the starting structure."]}}, {"method": "HSE06+D3", "program": "our DFT code", "qualified_as": {"magnetic order": "undecided"}, "values": {"magnetic order": "ferrimagnetic", "net spin moment": 1.0, "spin moment of Os": 1.2}, "volume_above_measured_percent": -1.7, "vCPU_hours": 151, "longest_run": "Our DFT code, HSE06+D3 relaxation (36 atoms, 16 k-points, spin-polarised, 6 steps): 55 min on 32 vCPUs (AMD EPYC)", "notes_on_the_results": {"notes": ["Its relaxed structure has space group P4_122."]}}, {"method": "HSEsol", "program": "our DFT code", "qualified_as": {"magnetic order": "undecided"}, "values": {"magnetic order": "ferrimagnetic", "net spin moment": 0.31, "spin moment of Os": 1.0}, "volume_above_measured_percent": -2.1, "vCPU_hours": 87, "longest_run": "Our DFT code, HSEsol relaxation (36 atoms, 16 k-points, spin-polarised, 8 steps): 42 min on 32 vCPUs (AMD EPYC)", "notes_on_the_results": {"notes": ["Its relaxed structure has space group P4_122.", "Its ground state is ferrimagnetic by opposed spins, unequal in size or number, on sites that are all alike in the starting structure."]}}, {"method": "PBE0", "program": "our DFT code", "qualified_as": {"magnetic order": "undecided"}, "values": {"magnetic order": "ferrimagnetic", "net spin moment": 0.13, "spin moment of Os": 1.0}, "volume_above_measured_percent": -0.4, "vCPU_hours": 84, "longest_run": "Our DFT code, PBE0 single point (36 atoms, 16 k-points, spin-polarised): 34 min on 32 vCPUs (AMD EPYC)", "notes_on_the_results": {"notes": ["Its ground state is ferrimagnetic by opposed spins, unequal in size or number, on sites that are all alike in the starting structure."]}}, {"method": "r²SCAN0", "program": "our DFT code", "qualified_as": {"magnetic order": "undecided", "net spin moment": "in its own antiferromagnetic order"}, "values": {"magnetic order": "antiferromagnetic", "net spin moment": 0.0, "spin moment of Os": 1.07}, "volume_above_measured_percent": -1.5, "vCPU_hours": 84, "longest_run": "Our DFT code, r²SCAN0 relaxation (36 atoms, 16 k-points, spin-polarised, 6 steps): 27 min on 32 vCPUs (AMD EPYC)"}, {"method": "r²SCANh", "program": "our DFT code", "qualified_as": {"magnetic order": "undecided", "net spin moment": "in its own antiferromagnetic order"}, "values": {"magnetic order": "antiferromagnetic", "net spin moment": 0.0, "spin moment of Os": 0.88}, "volume_above_measured_percent": -0.7, "vCPU_hours": 37, "longest_run": "Our DFT code, r²SCANh relaxation (36 atoms, 16 k-points, spin-polarised, 6 steps): 14 min on 32 vCPUs (AMD EPYC)"}]}, "without_a_value": [{"methods": ["OFR2 in VASP"], "why": "Our set-up doesn't run it."}]}